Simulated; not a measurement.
{"formula": "La6ZnBi2", "space_group": "P-62m", "property": "magnetic ground state among collinear orders", "method": {"name": "r²SCAN+rVV10", "program": "dft", "known_error": "On metals with no moment on V to Ni or in an f shell in our tests, it told rightly whether a magnet has a net moment or is an antiferromagnet in 4 of 7, gave moments to 7 of 18 that have no magnetic order, and made weak magnets' moments several times too large. Its competing phases and elements may have used any of our builds. Put on one zero, their energies agreed within 0.13 meV per atom in nine of ten, but about one magnetic run in fifty ended in another state."}, "notes": ["The moments are spins alone, and a site's is that within a sphere whose radius is about 0.4 of its atom's shortest bond.", "A label such as La1 counts that element's sites, in the structure's order.", "The values with spin–orbit coupling rest on a further run, with no atom moved and the spins started along c. All the others leave it out.", "The polarisation is averaged over about 0.1 eV.", "r²SCAN+rVV10 can give a metal moments that are too large, or that the real one lacks, and can choose the wrong order."], "caution": "Some of these results are doubtful; see the notes after them.", "structure": {"cell": {"a": 8.767, "c": 4.536}, "sites": [["La", "3f", 0.4152, 0, 0], ["La", "3g", 0.7603, 0, 0.5], ["Zn", "1a", 0, 0, 0], ["Bi", "2d", "1/3", "2/3", 0.5]], "relaxed_in": "r²SCAN+rVV10", "starting_structure": "a calculated one from the Alexandria database"}, "values": {"magnetic_order": "ferromagnetic", "kind_of_order_is_decided_in_this_method": true, "net_moment_μB_per_formula_unit": 5.87, "magnetisation_T": 0.23, "site_moments_μB": {"La1": 0.5, "La2": 0.32, "Zn": -0.07}, "spin_polarisation_at_fermi_level_percent": 67, "with_spin_orbit": {"sizes_of_spin_moments_μB": {"La": {"from": 0.31, "to": 0.5}}, "net_spin_moment_μB_per_formula_unit": 5.82}, "without_it_on_the_same_k_points": {"sizes_of_spin_moments_μB": {"La": {"from": 0.31, "to": 0.5}}, "net_spin_moment_μB_per_formula_unit": 5.82}, "list_of_orders": [{"order": "parallel spins", "energy_meV_per_magnetic_atom": 0}, {"order": "parallel spins (0.2 to 0.5 μB on only 5/6 of the La)", "energy_meV_per_magnetic_atom": 9.2}, {"order": "spins opposed in none of the La1–La2 pairs at 3.78 Å and 1/3 of the La1–La1 pairs at 4.57 Å (0.2 to 0.5 μB on only 2/3 of the La)", "energy_meV_per_magnetic_atom": 14.1}]}, "ground_state": {"method": "r²SCAN+rVV10", "program": "dft", "energy_above_hull_meV_per_atom": 18}, "notes_on_the_results": {"notes": ["By their coarse meshes of k-points, the list's energies can be several meV off.", "This is the lowest state found from 11 collinear starts. The list's distances and energies, per La, are from rougher runs with fewer k-points, on the structure relaxed from parallel spins. With the two compared states relaxed and with the full k-points, the best other state lies 8.0 meV per La higher. The list leaves out further states, from +21 up.", "The best other state, which lay at +14.1 meV per La in the rougher runs, has relaxed into a structure that differs from the ground state's by a strain of up to 0.9% and shifts of up to 0.12 Å. A start with parallel spins that is relaxed from there reaches no clearly lower form."]}}